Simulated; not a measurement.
{"step": "Co(CH2CHCH2)(CO)3* → Co(CH2CHCH2)(CO)2* + CO*", "covered_by": "CO*, 6 in the cell, or 3.8 a nm²", "face": "CoSi(100)", "about": "Part of a network of reactions for the thermal atomic layer deposition of CoSi on itself. The slab was cut from the crystal at rev-vdW-DF2's lattice (a = 4.419 Å), and is 7.5 Å thick, with its lowest 50% of atoms held and Co and Si outermost. In rev-vdW-DF2 it had the lowest surface energy, by only 1 to 3%, of 29 endings of 6 low-index faces that aren't polar, each in its smallest cell, at chemical potentials midway between those of the film's equilibria with its two neighbouring solids. In rev-vdW-DF2's tests of this slab with Cl, CO and an adatom, a finer k-mesh than the energies' moved an energy of adsorption by up to 0.008 eV (0.5%), a wider cell (where the site was the same) by 0.005 eV (0.3%), and more held layers by 0.01 eV (0.7%), where the percentages are of those energies' mean size. The clean slab has no moment in rev-vdW-DF2, but r²SCAN+rVV10 has a magnetic state that is 20 meV an atom lower, which isn't used.", "method": "Plane-wave PAW DFT in our DFT code. rev-vdW-DF2 made the structures and vibrations, from starts that learned potentials proposed, and r²SCAN+rVV10, optB88-vdW and RPBE are single points on those structures. optB88-vdW is close kin to rev-vdW-DF2, so their agreement shows little. RPBE has no dispersion, so it binds large fragments too weakly, to the slab and to each other. A star marks what is adsorbed. Energies are electronic, with no zero-point energy unless they say so. PET-MAD ran with D3 dispersion. The slab is Co64Si64, with its lowest 64 atoms held, in a cell of 1.56 nm² by 25 Å, with a dipole correction. Its k-mesh is 2×2 shifted for structures and 2×2 shifted for energies, which are extrapolated from a Gaussian smearing of 0.2 eV. Each energy had a search for lower electronic states. rev-vdW-DF2's also tested for a magnet, and the other methods have spin only where it found one. In a bond or a structure the slab's atoms are marked (s) and the layer's (l), and z is from the slab's highest atom under the layer alone. Atoms count as bonded within 1.22 times the sum of their covalent radii plus 0.1 Å, and hollows of different stacking aren't told apart. Wavenumbers are with the slab held still, so by the reduced mass the stretch of a bond to one of its atoms is too low, by up to about half where that atom is much the lighter. The layer is held still too, so the stretch of a heavy atom's bond to one of its light atoms can be several times too low. The layer's copies are spectators, and whatever the equation names is added to them. Every structure has that same count, which stay whole on the slab but are arranged anew, and its energy is taken against the layer alone, as its own search arranged it, which needn't be the lowest way. What is added can squeeze the spectators into the rest of a small cell, which can cost more than on a wide face at this coverage. Only a metal atom that is added, bare or in a complex, may bond to spectators, and not if one of its ligands is their like. Any other bond to one counts as another species, and so as another step. Whether such a layer would form, or last at a process's temperature, isn't tested here. Each reactant and product is at its lowest found, in a cell of its own with the whole layer. But Co(CH2CHCH2)(CO)3* was sought by landing the free molecule, so a lower form may lie behind a barrier. A path may pass through such a form, and the values still count from the given one.", "the_layer_alone_in_rev-vdW-DF2": {"copies_by_their_bonds": {"C to 1 Co": 6}}, "search": "The learned potential PET-MAD began 18 scans and 40 guesses with the bonds half made, tried tops in 64 further arrangements of the spectators, and refined the lowest. DFT tried 2 of its lowest paths, and a lower one may exist. Moves between sites, of the spectators too, are taken to be faster than the step.", "known_errors": ["Against 15 barriers of small molecules on Ru, Rh, Ir and NiAl, derived from measurements (three are those of functionals that match molecular beams, one of them RPBE), the mean absolute error was 0.41 eV (46% of the mean size) in rev-vdW-DF2, 0.50 (55%) in r²SCAN+rVV10, 0.35 (39%) in optB88-vdW and 0.16 (18%) in RPBE. On average rev-vdW-DF2 put the 7 from the gas 0.56 eV (77%) too low, the 5 splittings on the surface 0.29 eV (31%) too low and the 3 recombinations 0.28 eV (22%) too high. In rev-vdW-DF2, 29 differences between them of over 0.2 eV (0.87 on average) were 58% off, and 86% had the right sign. So rev-vdW-DF2 missed our pass mark (0.2 eV and 25%, with differences under 50% off and 85% right in sign). RPBE met it. Trends between faces are barely tested. No measured case had a halogen, a precursor or a large ligand, or was on Mo or a silicide.", "In all 26 whole reactions that were checked against tabulated enthalpies (of metal halides, carbonyls and RuO₄), all four methods put the way from the gaseous precursor to the film too far uphill, by a mean 1.6 to 1.9 eV a molecule (47% to 57% of the mean size). Their spread doesn't show this error, and how it's shared among the steps is unknown.", "That check is of clean faces. Among spectators only two values were checked, water's binding among O on Ru and CO's barrier to burning among O on Rh (with 0.44 of a layer, against the measured 0.5), and the mean absolute error was 0.18 eV (20% of the mean size) in rev-vdW-DF2, 0.33 (37%) in r²SCAN+rVV10, 0.18 (21%) in optB88-vdW and 0.27 (30%) in RPBE. These are too few for a pass.", "A lower arrangement may exist. A fragment that is no step's reactant has seldom had such a start.", "Of 161 random states and tops on covered faces, a search twice as long from another seed found one lower by over 0.1 eV for 29 (18%), by 1.12 eV at most, and only a higher one for 25. It found one for 1 of the 2 that had none.", "In 14 random cases with no spin in the narrower cells, VASP's r²SCAN+rVV10 gave the saddles' heights over their two ends within 0.008 eV of this program's on average (1.0% of their mean size), and 0.04 eV at worst."], "outcome": "The top is a saddle that was converged on DFT's forces, with a negative curvature along its mode. DFT relaxations from its two sides gave the structures before and after it. Those could stop at 0.05 eV/Å, so either may be a shelf and no true minimum. The Co–C distance is already 2.51 Å in the minimum before this saddle, which is past what counts as a bond. ", "top_above_the_reactants_eV": {"covered": {"r²SCAN+rVV10": 0.67, "optB88-vdW": 0.45, "RPBE": 0.11}}, "top_above_the_free_molecule_eV": {"covered": {"r²SCAN+rVV10": -1.88, "optB88-vdW": -1.71, "RPBE": 0.16, "signs": "differ, but only by RPBE's"}, "clean": {"rev-vdW-DF2": -1.65, "r²SCAN+rVV10": -1.93, "optB88-vdW": -1.68, "RPBE": -0.12}}, "top_above_the_products_eV": {"covered": {"r²SCAN+rVV10": 2.56, "optB88-vdW": 2.25, "RPBE": 2.33}, "clean": {"rev-vdW-DF2": 2.29, "r²SCAN+rVV10": 2.37, "optB88-vdW": 2.19, "RPBE": 2.13}}, "reaction_energy_eV": {"covered": {"rev-vdW-DF2": -1.81, "r²SCAN+rVV10": -1.89, "optB88-vdW": -1.79, "RPBE": -2.22, "range": "0.43 eV, 22% of their mean size (0.10 eV without RPBE)", "signs": "agree"}}, "rise_of_the_top_from_the_clean_face_eV": {"r²SCAN+rVV10": 0.05, "optB88-vdW": -0.04, "RPBE": 0.28, "signs": "differ"}, "entrance": "PET-MAD pressed the molecule through the layer onto the slab and lifted it off in several ways, and DFT relaxed only the highest point of the lowest one or two, with the height of its centre held and springs that keep its bonds from stretching far, which can raise it. A point whose layer then moved by over 0.8 Å is passed over, so the easiest way in may be lower. It lay 4.3 Å from the slab, and at -0.19 eV against the free molecule in rev-vdW-DF2. So no clear barrier over the gas was seen, but the potential may hide one further in.", "rates": {"about": "By transition-state theory, at kT/h over the highest in free energy of the top and the two sides, with no tunnelling, diffusion or count of equivalent paths. Where two fragments meet, a constant is per site, and is to be multiplied by both coverages. The adsorbate's atoms vibrate harmonically on a rigid slab, with imaginary modes and those under 50 cm⁻¹ raised to that, which understates the entropy of what is loosely bound. They leave out the layer's own vibrations and the entropy of its arrangements.", "°C": [200, 300, 400], "forward": {"rev-vdW-DF2_zero_point_change_to_the_top_eV": -0.02, "rev-vdW-DF2_prefactor_over_the_top_at_300_°C_per_s": "1.1e+14", "log10_rate_constant_per_s": {"rev-vdW-DF2": [8.1, 9.2, 10.0], "r²SCAN+rVV10": [7.0, 8.3, 9.3], "optB88-vdW": [9.4, 10.3, 10.9], "RPBE": [13.0, 13.1, 13.1], "range": [6.0, 4.8, 3.8], "range_without_RPBE": [2.4, 2.0, 1.6]}}, "backward": {"rev-vdW-DF2_zero_point_change_to_the_top_eV": 0.01, "rev-vdW-DF2_prefactor_over_the_top_at_300_°C_per_s": "1.7e+13", "log10_rate_constant_per_s": {"rev-vdW-DF2": [-12.3, -7.8, -4.6], "r²SCAN+rVV10": [-14.2, -9.4, -6.0], "optB88-vdW": [-10.8, -6.6, -3.6], "RPBE": [-11.8, -7.5, -4.6], "range": [3.4, 2.8, 2.4], "range_without_RPBE": [3.4, 2.8, 2.4]}}, "from_the_gas": {"about": "Of an ideal gas that is trapped at every collision, and then either leaves or takes this step, on 15 sites a nm². It assumes a free way to where the path begins, which may be a ready hole in the layer, so the real chance may be orders of magnitude lower.", "collisions_per_site_and_s_at_10_Pa": [6000.0, 5400.0, 5000.0], "log10_chance_per_collision_if_the_way_in_is_free": {"rev-vdW-DF2": [0.0, 0.0, 0.0], "r²SCAN+rVV10": [0.0, 0.0, 0.0], "optB88-vdW": [0.0, 0.0, 0.0], "RPBE": [-8.2, -8.0, -7.7], "range": [8.2, 8.0, 7.7], "range_without_RPBE": [0.0, 0.0, 0.0]}}}, "in_rev-vdW-DF2": {"apart": {"Co(CH2CHCH2)(CO)3*": "Co to 2 Co and 1 Si; C to 1 Co (×2); C to 1 Co and 1 Si; O to 1 Si", "Co(CH2CHCH2)(CO)2*": "Co to 2 Co and 2 Si; C to 1 Co (×2); C to 1 Co and 1 Si", "CO*": "C to 1 Co"}, "along_the_path": {"before": {"eV_against_the_top_on_the_structures_mesh": -0.16, "parting_Co1–C12_Å": 2.51, "bonded": "Co to 1 Co and 1 Si; C to 1 Co; C to 1 Co and 1 Si; O to 1 Co"}, "top": {"eV_against_the_top_on_the_structures_mesh": 0.0, "parting_Co1–C12_Å": 2.87, "bonded": "Co to 1 Si; C to 1 Co (×2)"}, "after": {"eV_against_the_top_on_the_structures_mesh": -1.09, "parting_Co1–C12_Å": 3.37, "bonded": "Co to 1 Co and 1 Si; C to 1 Co (×2)"}}, "at_the_top": {"bonds_to_the_slab_Å": {"Co1–Si(s)": [2.33], "C12–Co(s)": [1.75], "C14–Co(s)": [2.19]}, "own_bonds_Å": {"Co1–C2": 2.17, "Co1–C5": 2.04, "C2–C5": 1.4, "Co1–C7": 2.08, "C5–C7": 1.41, "Co1–C10": 1.81, "C10–O11": 1.15, "C12–O13": 1.16, "Co1–C14": 1.77, "C14–O15": 1.18}, "bader_charge_e": -0.27, "bader_charges_e": {"Co1": 0.48, "C2": -0.11, "C5": -0.06, "C7": -0.08, "C10": 0.94, "O11": -1.1, "C12": 0.83, "O13": -1.13, "C14": 0.78, "O15": -1.1}, "work_function_eV": {"the_layer_alone": 5.58, "with_it": 5.24}, "wavenumbers_cm-1": "118i 43 60 69 73 94 98 112 115 144 160 168 299 331 361 385 398 400 434 450 454 465 476 508 560 747 782 903 929 946 982 1017 1193 1220 1385 1468 1492 1812 1923 2014 3046 3053 3065 3132 3141", "to_the_nearest_spectators_Å": ["H9–O(l) 2.66", "H6–C(l) 2.73", "O11–O(l) 3.23"]}}, "notes": ["Some of the clean face's values are from a cell of another width."], "doubts": ["Some of these results are doubtful; see the notes after them."], "notes_on_the_results": {"doubts": ["Co(CH2CHCH2)(CO)2* has a moment, but r²SCAN+rVV10 would make the whole slab a magnet. So that method ran without spin, and its energy includes rev-vdW-DF2's change with spin, of -0.00 eV.", "In rev-vdW-DF2 1 of 4 starts of Co(CH2CHCH2)(CO)2* didn't stay as they were. The lowest of those became Co(CO)2* + CH2CHCH2*, 0.04 eV below the given state, which may be short-lived."]}, "run_times": ["a search for a fragment's layers with the learned potential PET-MAD (192 atoms): 13,834 s on 16 vCPUs (Intel Xeon).", "anneals by molecular dynamics, and relaxations with a learned potential, and not DFT (140 atoms): 121 s on one shared H100.", "relaxations with a learned potential, and not DFT (140 atoms): 2 s on one shared H100.", "rev-vdW-DF2 relaxation of a slab in our DFT code, 4 runs (140 atoms): 187 to 588 s each on 16 vCPUs (AMD EPYC, Intel Xeon).", "rev-vdW-DF2 single point on a slab in our DFT code, with a search for lower electronic states, 3 runs (140 to 155 atoms): 182 to 3,890 s each on 16 vCPUs (Intel Xeon).", "a search for a fragment's poses with the learned potential PET-MAD (143 atoms): 3,067 s on 16 vCPUs (AMD EPYC).", "a search for a step's saddles with the learned potential PET-MAD, 2 runs (143 to 155 atoms): 4,440 to 4,801 s each on 16 vCPUs (AMD EPYC).", "a search for a fragment's poses among spectators with the learned potential PET-MAD (155 atoms): 2,087 s on 16 vCPUs (AMD EPYC).", "rev-vdW-DF2 search for a saddle and its ends in our DFT code, with the learned potential PET-MAD choosing the steps, 2 runs (155 atoms): 682 to 3,311 s each on 16 vCPUs (AMD EPYC).", "r²SCAN+rVV10 single point on a slab in our DFT code, with a search for lower electronic states, 2 runs (140 to 155 atoms): 664 to 855 s each on 16 vCPUs (Intel Xeon).", "optB88-vdW single point on a slab in our DFT code, with a search for lower electronic states, 2 runs (140 to 155 atoms): 117 to 124 s each on 16 vCPUs (Intel Xeon).", "RPBE single point on a slab in our DFT code, with a search for lower electronic states, 2 runs (140 to 155 atoms): 81 to 136 s each on 16 vCPUs (AMD EPYC, Intel Xeon).", "rev-vdW-DF2 force constants of an adsorbate by finite differences in our DFT code, 3 runs (155 atoms): 1,128 to 1,214 s each on 16 vCPUs (AMD EPYC)."]}